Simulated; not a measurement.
{"formula": "AgC2O2", "space_group": "P2_1/c", "property": "relaxed structure and formation energy", "method": {"name": "r²SCAN+rVV10", "program": "dft", "known_error": "On layered crystals in our tests, it missed measured formation enthalpies by 0.08 eV per atom and volumes by 1.9% on average. Its competing phases and elements may have used any of our builds. Put on one zero, their energies agreed within 0.13 meV per atom in nine of ten, but about one magnetic run in fifty ended in another state."}, "notes": ["The hull is built from a list of measured and predicted phases of these elements, in the same method. Most of those were relaxed by a learned potential and then loosely by DFT, which in a few left the potential's cell as it was.", "In our tests the cohesive energies of 22 transition metals missed by 0.4 eV per atom on average, and a compound carries its elements' errors in proportion.", "A label such as C1 counts that element's sites, in the structure's order.", "The formation energy is relative to fcc Ag, graphite and O₂ molecules.", "r²SCAN+rVV10 puts Cu's and Ag's filled d levels too high, so such a compound's gap is typically 0.8 to 1.5 eV too narrow, and can close."], "caution": "Some of these results are doubtful; see the notes after them.", "structure": {"cell": {"a": 3.283, "b": 6.534, "c": 11.193, "beta": 79.29}, "sites": [["Ag", "4e", 0.387, 0.0198, 0.3356], ["C", "4e", 0.0158, 0.5457, 0.5875], ["C", "4e", 0.1143, 0.1426, 0.0172], ["O", "4e", 0.0271, 0.6148, 0.6916], ["O", "4e", 0.2539, 0.1824, 0.53]], "relaxed_in": "r²SCAN+rVV10", "before_relaxation": {"source": "a calculated one from the Materials Cloud three-dimensional crystals database, as copied in the data set Massive Atomic Diversity", "space_group": "P2_1/c", "cell": {"a": 3.26, "b": 7.195, "c": 11.102, "beta": 90.41}, "sites": [["Ag", "4e", 0.2256, 0.0544, 0.3543], ["C", "4e", 0.0815, 0.5352, 0.5877], ["C", "4e", 0.1056, 0.134, 0.0145], ["O", "4e", 0.1758, 0.595, 0.6905], ["O", "4e", 0.2334, 0.2014, 0.5252]]}}, "values": {"formation_energy_eV_per_atom": -0.398, "energy_above_hull_meV_per_atom": 432, "cohesive_energy_eV_per_atom": 5.26, "band_gap_eV": 1.57, "gap_is_direct": false, "least_direct_gap_eV": 1.73, "density_g_per_cm3": 4.61, "volume_Å3_per_atom": 11.8, "magnetic_order": "none", "dimensions_of_bonding": 3, "is_polar": false, "nearest_neighbours_Å": {"C–O": 1.25, "Ag–O": 2.34}, "neighbours": {"Ag": "6 O at 2.34 to 2.79 Å [1 more O at 3.05 Å]", "C1": "1 O at 1.26 Å and 2 C at 1.46 Å", "C2": "1 O at 1.25 Å and 2 C at 1.46 Å", "O1": "1 C at 1.26 Å and 3 Ag (1 at 2.34, 1 at 2.56 and 1 at 2.79 Å)", "O2": "1 C at 1.25 Å and 3 Ag (1 at 2.39, 1 at 2.46 and 1 at 2.69 Å)"}, "shortest_distances_of_other_pairs_Å": {"Ag–C": 3.02, "Ag–Ag": 3.28}, "lowest_mixture_of_other_formulas": [{"formula": "CO2", "space_group": "Pa-3", "share_of_atoms": 0.6, "formation_energy_eV_per_atom": -1.384, "structure_is_from": "the Materials Project"}, {"formula": "Ag", "share_of_atoms": 0.2}, {"formula": "C", "share_of_atoms": 0.2}], "energy_above_that_mixture_meV_per_atom": 432}, "notes_on_the_results": {"notes": ["DFT reaches this structure both by itself and after a learned potential has taken the relaxation's first steps. No distortion of lower symmetry was looked for, except any that an order of spins or orbitals brings, so the crystal may be unstable against one.", "The crystal's relaxation moved far from the starting structure.", "Through its 6 O, Ag shares edges with 4 Ag, and corners with 4 Ag (Ag–O–Ag 90 to 136°). That count leaves out C.", "The crystal's strongest bonds, judged by their lengths, formed layers before its relaxation, and now form a three-dimensional network. A bond that joins them, Ag–O, has shortened from 2.87 to 2.46 Å.", "Another structure of this formula, one from the Materials Project in space group C2/c, lies 8 meV per atom below the crystal. That structure has a formation energy of −0.406 eV per atom and 12.3 Å³ per atom, and is listed with 40 atoms in its primitive cell. On its own mesh of k-points, that structure's gap is 1.1 eV in r²SCAN+rVV10. The Materials Project or the COD lists a sample in that space group.", "No moments survive from a start with parallel spins.", "The band gap is indirect, from a point near k = (0.29, 0, 0.25) to Γ. The least direct gap lies at Γ. Here k is in the reciprocal axes of the conventional cell."]}, "run_times": {"relaxation_and_ground_state": ["r²SCAN+rVV10 single point, 3 runs (20 atoms): from 7 s (36 k-points, spin-polarised) to 14 s (42 k-points, spin-polarised) on 16 vCPUs, summing to 31 s.", "r²SCAN+rVV10 relaxation (20 atoms, 42 k-points, 10 steps): 8 s on 16 vCPUs (AMD EPYC).", "r²SCAN+rVV10 relaxation, 2 runs (20 atoms, 24 k-points): 10 s (2 steps) and 17 s (12 steps) on 4 vCPUs.", "r²SCAN+rVV10 single point with band energies (20 atoms, 42 k-points, bands at 112 k-points): 3 s on one H100 GPU.", "r²SCAN+rVV10 single point with band energies, 2 runs (20 atoms, 42 k-points): 15 s (bands at 10 k-points) and 18 s (bands at 15 k-points) on 4 vCPUs (Intel Xeon Platinum 8488C).", "Together these used 14 vCPU-minutes and 3 s of an H100."]}}